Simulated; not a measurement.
{"formula": "Li2AgSiF8", "space_group": "Cmmm", "property": "electric field gradients and quadrupole couplings", "method": {"name": "r²SCAN", "program": "dft", "known_error": "In our tests on 74 crystals, none a known magnet or with a U, 83 quadrupole couplings lay typically 10% from the measured ones, but small ones can be far off, and in four salts with nearly degenerate d orbitals Fe's Mössbauer splittings were mostly 1.6 to 3 times too large."}, "notes": ["The gradients are for atoms at rest. Vzz is the tensor's principal value of largest size. A coupling is the size of eQVzz/h, for the isotope's tabulated quadrupole moment Q (Stone, IAEA, INDC(NDS)-0833, 2021). A site's number counts its element's sites in the structure's order.", "The gradients are those of the magnetic state, whose order, uneven filling of the orbitals or slight distortion can give a site a gradient or an asymmetry that the structure's symmetry forbids. Where it makes a site's atoms differ, the largest is given. An NQR line leaves out the hyperfine field of that order, which would split it.", "The remaining notes are on the crystal's structure and ground state.", "r²SCAN can choose the wrong magnetic order, or give one to a crystal that really has none."], "caution": "The crystal's structure or ground state is in some doubt; see the notes after the results.", "structure": {"cell": {"a": 6.318, "b": 6.413, "c": 6.454}, "sites": [["Li", "4k", 0, 0, 0.2502], ["Ag", "2b", 0.5, 0, 0], ["Si", "2c", 0.5, 0, 0.5], ["F", "4i", 0, 0.1864, 0], ["F", "4j", 0, 0.2381, 0.5], ["F", "8o", 0.3104, 0, 0.3117]], "relaxed_in": "r²SCAN", "starting_structure": "a calculated one from the Alexandria database"}, "values": {"sites": {"Li": {"Vzz_1e21_V_per_m2": -0.039, "asymmetry": 0.17, "Vzz_axis": "along c", "isotope": "7Li", "quadrupole_coupling_size_MHz": 0.038, "highest_NQR_line_MHz": 0.019}, "Ag": {"Vzz_1e21_V_per_m2": 11.1, "asymmetry": 0.44}, "Si": {"Vzz_1e21_V_per_m2": -1.48, "asymmetry": 0.03}, "F1": {"Vzz_1e21_V_per_m2": 12.9, "asymmetry": 0.21}, "F2": {"Vzz_1e21_V_per_m2": 12.9, "asymmetry": 0.28}, "F3": {"Vzz_1e21_V_per_m2": 11.6, "asymmetry": 0.56}}}, "ground_state": {"method": "r²SCAN", "program": "dft", "energy_above_hull_meV_per_atom": 48, "magnetic_order": "antiferromagnetic"}, "notes_on_the_results": {"notes": ["The remaining notes are on the crystal's structure and ground state.", "Without a U, the gap in r²SCAN of a compound with moments on an open d shell can be several times too narrow."]}, "run_times": {"this_property": ["r²SCAN single point with electric field gradients (24 atoms, 128 k-points, spin-polarised): 23 s on 16 vCPUs (Intel Xeon)."]}}